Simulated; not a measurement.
{"pair": "Cr–Ga", "atomic_numbers": [24, 31], "series": ["Short-range repulsion between Cr and another atom", "Short-range repulsion between Ga and another atom"], "about": "The energy of two neutral atoms as they're pushed together, over that of the separate atoms in the same method. It sets how an ion scatters and slows in plasma etching, sputtering and implantation. Each value is that of the lowest electronic state found with the nuclei at rest. A real collision can be too fast to stay in that state, and can eject electrons, and in a solid the neighbours change the last few eV.", "method": "All-electron calculations in PySCF, spin-unrestricted, with scalar relativity (spin-free X2C), Gaussian nuclei, density fitting and no spin–orbit coupling. The basis is Dyall's uncontracted all-electron triple-zeta one, to which we added even-tempered diffuse functions, and d and f functions in its gaps. It has no counterpoise correction. Of the functionals, r²SCAN is the main one, and only ωB97M-V has a term for dispersion.", "search": "At each distance r²SCAN searched the spins and the numbers of filled σ, π, δ and φ orbitals, in the like double-zeta basis, with real orbitals and the symmetry C2v. It moved one electron at a time, tried the neighbouring distances' configurations and orbitals, and tried opposite spins on the two atoms. The other methods ranked up to twelve of its configurations within 2 eV of its lowest, in that basis. Its own lowest few and each of theirs were then run in the triple-zeta basis, where each method gives its lowest. They all start from r²SCAN's orbitals, so they can miss a state that it puts higher or lacks, as where Hartree–Fock would part the two spins further, or slide into another of the same symmetry. No solution's stability was tested, so one may be a saddle point, and too high. For each free atom, up to eight within 2 eV were run in every method. A d-block atom was also run from every high-spin filling of its s and d orbitals, and of their hybrids. Under about 100 eV, Hartree–Fock then made a like search of its own for the pair, and gives the lower of its two results. MP2 and CCSD(T) weren't run on that search's states.", "correlated_methods": "CCSD(T) is unrestricted MP2 in the triple-zeta basis, plus the difference between CCSD(T) and MP2 in the double-zeta one, without its highest empty orbitals. For the pair it's the lowest over the configurations that are lowest in r²SCAN, ωB97M-V or MP2. A run with an amplitude over 0.6 has broken down, and isn't counted, for the pair or for an atom. CCSD(T) also needs the same Hartree–Fock determinant in both bases. So under 100 eV it isn't given where a jump in the difference between their MP2 correlation energies suggests otherwise, as at about 0.2% of points. MP2 and CCSD(T) correlate the outer 35 of the 55 electrons, and are given only at distances where a gap still lies between those and the rest. In MP2 tests of four heavy pairs that freeze shallow shells, that raised the repulsion by up to 4% at 20 to 110 eV, and by up to 16% at a few eV.", "formulas": "ZBL, Kr–C and Molière aren't calculations of this pair. They're the general screened Coulomb formulas that simulators of sputtering and implantation use, with the last two on Firsov's screening length, as in SDTrimSP's manual (Mutzke et al., report IPP 2019-02).", "numerical_checks": "A sample of 89 pairs was searched again, about twice as widely. Atoms with open d shells are the hardest to search, and there is one such atom in 39 of those pairs, and two in 14. Of the sample's 1845 distances, the second search was over 0.05 eV lower at 5 (at worst by 0.08 eV, for Mg–La at 2.2 Å, or 4% of its energy of 2.11 eV), and the first at 4 (at worst by 0.12 eV, for Br–Zr at 2 Å, or 7.1% of its energy of -1.67 eV). At 24 test geometries of 12 pairs, a much finer grid, exact integrals on the same density, and dropping fewer nearly dependent functions each moved r²SCAN's repulsion by at most 0.004 eV, and at most 0.7%.", "lab_check": "This sort of pair hasn't been checked against measurements, which we have only for pairs of noble gases. Pairs of noble gases missed our check against 26 curves of 14 pairs, which were fitted to the scattering of fast beams between 1954 and 1974, and mostly come from one review (Leonas, Sov. Phys. Usp. 15, 266 (1973)). At the middles of those curves, from 0.4 to 78 eV, r²SCAN's closest approach is off by a mean 5.4% (the mark was 5%, the signed mean is +3.7% and the worst 13%), CCSD(T)'s by 5.4% and the ZBL formula's by 9.7%. In its changes between pairs, of a mean 0.61 Å, r²SCAN is off by 21% (the mark was a third), with the right sign in 219 of the 222 over 0.1 Å.", "doubts": ["Some of these results are doubtful; see the notes after them."], "free_atoms_in_r²SCAN": {"Cr": {"spin": 6, "highest_filled_level_eV": -3.82}, "Ga": {"spin": 1, "highest_filled_level_eV": -3.18}}, "energies_eV": [{"distance_Å": 0.25, "r²SCAN": 7993.4, "LDA": 7975.4, "PBE0": 7989.6, "ωB97M-V": 7993.4, "Hartree–Fock": 7999.1, "MP2": 7996.1, "CCSD(T)": 7995.9, "ZBL": 8091.4, "Kr–C": 8125.7, "Molière": 8073.2}, {"distance_Å": 0.3, "r²SCAN": 5181.5, "LDA": 5166.1, "PBE0": 5178.8, "ωB97M-V": 5181.8, "Hartree–Fock": 5188.7, "MP2": 5183.5, "CCSD(T)": 5183.8, "ZBL": 5273.1, "Kr–C": 5347.7, "Molière": 5482.1}, {"distance_Å": 0.35, "r²SCAN": 3552.4, "LDA": 3539.3, "PBE0": 3550.1, "ωB97M-V": 3552.8, "Hartree–Fock": 3558.2, "MP2": 3554.7, "CCSD(T)": 3554.4, "ZBL": 3585.0, "Kr–C": 3663.5, "Molière": 3896.8}, {"distance_Å": 0.4, "r²SCAN": 2503.6, "LDA": 2492.9, "PBE0": 2502.1, "ωB97M-V": 2504.1, "Hartree–Fock": 2510.1, "MP2": 2505.4, "CCSD(T)": 2505.4, "ZBL": 2519.3, "Kr–C": 2587.4, "Molière": 2861.6}, {"distance_Å": 0.45, "r²SCAN": 1728.3, "LDA": 1720.3, "PBE0": 1726.9, "ωB97M-V": 1728.5, "Hartree–Fock": 1730.7, "MP2": 1728.9, "CCSD(T)": 1728.4, "ZBL": 1818.2, "Kr–C": 1872.4, "Molière": 2151.6}, {"distance_Å": 0.5, "r²SCAN": 1218.1, "LDA": 1211.5, "PBE0": 1217.2, "ωB97M-V": 1218.5, "Hartree–Fock": 1220.4, "MP2": 1218.1, "CCSD(T)": 1218.0, "ZBL": 1341.1, "Kr–C": 1382.6, "Molière": 1646.4}, {"distance_Å": 0.6, "r²SCAN": 651.4, "LDA": 646.8, "PBE0": 651.0, "ωB97M-V": 651.8, "Hartree–Fock": 653.5, "MP2": 651.2, "CCSD(T)": 651.2, "ZBL": 768.3, "Kr–C": 791.6, "Molière": 1000.4}, {"distance_Å": 0.7, "r²SCAN": 381.2, "LDA": 377.6, "PBE0": 381.2, "ωB97M-V": 381.7, "Hartree–Fock": 384.5, "MP2": 381.1, "CCSD(T)": 381.4, "ZBL": 463.7, "Kr–C": 476.9, "Molière": 628.8}, {"distance_Å": 0.8, "r²SCAN": 236.7, "LDA": 233.3, "PBE0": 237.0, "ωB97M-V": 237.2, "Hartree–Fock": 241.5, "MP2": 236.5, "CCSD(T)": 237.4, "ZBL": 290.9, "Kr–C": 298.7, "Molière": 404.4}, {"distance_Å": 0.9, "r²SCAN": 150.2, "LDA": 146.8, "PBE0": 150.8, "ωB97M-V": 150.8, "Hartree–Fock": 156.9, "MP2": 149.8, "CCSD(T)": 151.1, "ZBL": 188.0, "Kr–C": 192.7, "Molière": 264.4}, {"distance_Å": 1.0, "r²SCAN": 95.27, "LDA": 92.34, "PBE0": 96.11, "ωB97M-V": 96.06, "Hartree–Fock": 102.0, "MP2": 93.84, "CCSD(T)": 96.26, "ZBL": 124.5, "Kr–C": 127.2, "Molière": 175.1}, {"distance_Å": 1.1, "r²SCAN": 60.83, "LDA": 58.16, "PBE0": 61.66, "ωB97M-V": 61.47, "Hartree–Fock": 66.44, "MP2": 59.25, "CCSD(T)": 61.54, "ZBL": 84.16, "Kr–C": 85.48, "Molière": 117.2}, {"distance_Å": 1.2, "r²SCAN": 38.96, "LDA": 36.75, "PBE0": 39.81, "ωB97M-V": 39.81, "Hartree–Fock": 43.95, "MP2": 38.12, "CCSD(T)": 39.97, "ZBL": 57.93, "Kr–C": 58.23, "Molière": 79.07}, {"distance_Å": 1.3, "r²SCAN": 25.08, "LDA": 23.11, "PBE0": 25.85, "ωB97M-V": 25.82, "Hartree–Fock": 29.09, "MP2": 25.07, "CCSD(T)": 25.78, "ZBL": 40.53, "Kr–C": 40.09, "Molière": 53.73}, {"distance_Å": 1.4, "r²SCAN": 16.24, "LDA": 14.51, "PBE0": 16.89, "ωB97M-V": 16.82, "Hartree–Fock": 19.68, "MP2": 16.06, "CCSD(T)": 16.76, "ZBL": 28.78, "Kr–C": 27.85, "Molière": 36.72}, {"distance_Å": 1.5, "r²SCAN": 10.59, "LDA": 9.028, "PBE0": 11.14, "ωB97M-V": 11.06, "Hartree–Fock": 13.55, "MP2": 11.5, "CCSD(T)": 10.99, "ZBL": 20.71, "Kr–C": 19.48, "Molière": 25.23}, {"distance_Å": 1.6, "r²SCAN": 6.794, "LDA": 5.521, "PBE0": 7.308, "ωB97M-V": 7.313, "Hartree–Fock": 9.386, "MP2": 7.562, "CCSD(T)": 7.244, "ZBL": 15.1, "Kr–C": 13.71, "Molière": 17.41}, {"distance_Å": 1.8, "r²SCAN": 2.306, "LDA": 1.349, "PBE0": 2.744, "ωB97M-V": 2.84, "Hartree–Fock": 4.527, "MP2": 2.985, "CCSD(T)": 2.72, "ZBL": 8.302, "Kr–C": 6.88, "Molière": 8.385}, {"distance_Å": 2.0, "r²SCAN": 0.304, "LDA": -0.451, "PBE0": 0.667, "ωB97M-V": 0.699, "Hartree–Fock": 2.012, "MP2": 0.702, "CCSD(T)": 0.576, "ZBL": 4.745, "Kr–C": 3.503, "Molière": 4.089}, {"distance_Å": 2.2, "r²SCAN": -0.516, "LDA": -1.372, "PBE0": -0.307, "ωB97M-V": -0.51, "Hartree–Fock": 0.77, "MP2": -0.226, "CCSD(T)": -0.545, "ZBL": 2.8, "Kr–C": 1.803, "Molière": 2.014}, {"distance_Å": 2.4, "r²SCAN": -0.938, "LDA": -1.78, "PBE0": -0.849, "ωB97M-V": -1.019, "Hartree–Fock": 0.192, "MP2": -0.631, "CCSD(T)": -1.035, "ZBL": 1.695, "Kr–C": 0.937, "Molière": 1.0}], "closest_approach": {"about": "The turning point of a head-on collision with that energy in the centre-of-mass frame, by interpolating each method's energies.", "values": [{"energy_eV": 1, "distance_Å": {"r²SCAN": 1.909, "LDA": 1.829, "PBE0": 1.955, "ωB97M-V": 1.964, "Hartree–Fock": 2.151, "MP2": 1.961, "CCSD(T)": 1.948, "ZBL": 2.619, "Kr–C": 2.38, "Molière": 2.4}, "formulas'_errors_in_%_of_r²SCAN's_distance": {"ZBL": 37.2, "Kr–C": 24.6, "Molière": 25.7}, "of_the_methods_but_Hartree–Fock": {"spread_in_%_of_r²SCAN's_distance": 7.1, "against_ZBL": "all stop the atoms closer together"}}, {"energy_eV": 3, "distance_Å": {"r²SCAN": 1.756, "LDA": 1.701, "PBE0": 1.783, "ωB97M-V": 1.789, "Hartree–Fock": 1.905, "MP2": 1.799, "CCSD(T)": 1.782, "ZBL": 2.173, "Kr–C": 2.046, "Molière": 2.087}, "formulas'_errors_in_%_of_r²SCAN's_distance": {"ZBL": 23.7, "Kr–C": 16.5, "Molière": 18.8}, "of_the_methods_but_Hartree–Fock": {"spread_in_%_of_r²SCAN's_distance": 5.6, "against_ZBL": "all stop the atoms closer together"}}, {"energy_eV": 10, "distance_Å": {"r²SCAN": 1.513, "LDA": 1.479, "PBE0": 1.526, "ωB97M-V": 1.524, "Hartree–Fock": 1.583, "MP2": 1.535, "CCSD(T)": 1.523, "ZBL": 1.736, "Kr–C": 1.691, "Molière": 1.751}, "formulas'_errors_in_%_of_r²SCAN's_distance": {"ZBL": 14.7, "Kr–C": 11.7, "Molière": 15.7}, "of_the_methods_but_Hartree–Fock": {"spread_in_%_of_r²SCAN's_distance": 3.7, "against_ZBL": "all stop the atoms closer together"}}, {"energy_eV": 30, "distance_Å": {"r²SCAN": 1.259, "LDA": 1.244, "PBE0": 1.265, "ωB97M-V": 1.265, "Hartree–Fock": 1.292, "MP2": 1.257, "CCSD(T)": 1.265, "ZBL": 1.388, "Kr–C": 1.379, "Molière": 1.454}, "formulas'_errors_in_%_of_r²SCAN's_distance": {"ZBL": 10.2, "Kr–C": 9.6, "Molière": 15.5}, "of_the_methods_but_Hartree–Fock": {"spread_in_%_of_r²SCAN's_distance": 1.7, "against_ZBL": "all stop the atoms closer together"}}, {"energy_eV": 100, "distance_Å": {"r²SCAN": 0.989, "LDA": 0.983, "PBE0": 0.991, "ωB97M-V": 0.991, "Hartree–Fock": 1.005, "MP2": 0.986, "CCSD(T)": 0.992, "ZBL": 1.055, "Kr–C": 1.06, "Molière": 1.14}, "formulas'_errors_in_%_of_r²SCAN's_distance": {"ZBL": 6.7, "Kr–C": 7.2, "Molière": 15.2}, "of_the_methods_but_Hartree–Fock": {"spread_in_%_of_r²SCAN's_distance": 0.9, "against_ZBL": "all stop the atoms closer together"}}, {"energy_eV": 300, "distance_Å": {"r²SCAN": 0.749, "LDA": 0.747, "PBE0": 0.749, "ωB97M-V": 0.75, "Hartree–Fock": 0.752, "MP2": 0.749, "CCSD(T)": 0.75, "ZBL": 0.793, "Kr–C": 0.799, "Molière": 0.87}, "formulas'_errors_in_%_of_r²SCAN's_distance": {"ZBL": 5.9, "Kr–C": 6.6, "Molière": 16.1}, "of_the_methods_but_Hartree–Fock": {"spread_in_%_of_r²SCAN's_distance": 0.4, "against_ZBL": "all stop the atoms closer together"}}, {"energy_eV": 1000, "distance_Å": {"r²SCAN": 0.53, "LDA": 0.529, "PBE0": 0.53, "ωB97M-V": 0.53, "Hartree–Fock": 0.53, "MP2": 0.53, "CCSD(T)": 0.53, "ZBL": 0.551, "Kr–C": 0.557, "Molière": 0.6}, "formulas'_errors_in_%_of_r²SCAN's_distance": {"ZBL": 4.0, "Kr–C": 5.1, "Molière": 13.2}, "of_the_methods_but_Hartree–Fock": {"spread_in_%_of_r²SCAN's_distance": 0.2, "against_ZBL": "all stop the atoms closer together"}}, {"energy_eV": 3000, "distance_Å": {"r²SCAN": 0.3741, "LDA": 0.3735, "PBE0": 0.374, "ωB97M-V": 0.3741, "Hartree–Fock": 0.3744, "MP2": 0.3742, "CCSD(T)": 0.3742, "ZBL": 0.3747, "Kr–C": 0.3783, "Molière": 0.3921}, "formulas'_errors_in_%_of_r²SCAN's_distance": {"ZBL": 0.2, "Kr–C": 1.1, "Molière": 4.8}, "of_the_methods_but_Hartree–Fock": {"spread_in_%_of_r²SCAN's_distance": 0.2, "against_ZBL": "all stop the atoms closer together"}}]}, "momentum_transfer_cross_section": {"about": "The classical scattering integral of 1 − cos θ over the impact area, at that energy in the centre-of-mass frame, by our own quadrature. A calculated curve counts only where it's positive, so the pair's attraction is left out. The nuclear stopping is the energy that the moving atom loses to one at rest, integrated over the impact area, and so is that area times half its loss in a head-on collision. It's for the elements' mean masses, and leaves out electronic stopping.", "values": [{"energy_eV": 100, "area_Å²": {"r²SCAN": 3.59, "LDA": 3.54, "PBE0": 3.61, "ωB97M-V": 3.61, "Hartree–Fock": 3.72, "MP2": 3.55, "CCSD(T)": 3.61, "ZBL": 4.14, "Kr–C": 4.17, "Molière": 4.75}, "formulas'_errors_in_%_of_r²SCAN's_area": {"ZBL": 15.2, "Kr–C": 16.0, "Molière": 32.3}, "nuclear_stopping": {"Cr on Ga": {"energy_in_the_laboratory_eV": 175, "eV_Å²": {"r²SCAN": 307.0, "ZBL": 354.0}}, "Ga on Cr": {"energy_in_the_laboratory_eV": 234, "eV_Å²": {"r²SCAN": 412.0, "ZBL": 474.0}}}}, {"energy_eV": 300, "area_Å²": {"r²SCAN": 2.16, "LDA": 2.14, "PBE0": 2.16, "ωB97M-V": 2.16, "Hartree–Fock": 2.19, "MP2": 2.16, "CCSD(T)": 2.17, "ZBL": 2.41, "Kr–C": 2.45, "Molière": 2.88}, "formulas'_errors_in_%_of_r²SCAN's_area": {"ZBL": 11.6, "Kr–C": 13.3, "Molière": 33.4}, "nuclear_stopping": {"Cr on Ga": {"energy_in_the_laboratory_eV": 524, "eV_Å²": {"r²SCAN": 554.0, "ZBL": 618.0}}, "Ga on Cr": {"energy_in_the_laboratory_eV": 702, "eV_Å²": {"r²SCAN": 743.0, "ZBL": 829.0}}}}, {"energy_eV": 1000, "area_Å²": {"r²SCAN": 1.1, "LDA": 1.1, "PBE0": 1.1, "ωB97M-V": 1.1, "Hartree–Fock": 1.1, "MP2": 1.1, "CCSD(T)": 1.1, "ZBL": 1.22, "Kr–C": 1.24, "Molière": 1.47}, "formulas'_errors_in_%_of_r²SCAN's_area": {"ZBL": 10.4, "Kr–C": 12.5, "Molière": 32.8}, "nuclear_stopping": {"Cr on Ga": {"energy_in_the_laboratory_eV": 1746, "eV_Å²": {"r²SCAN": 943.0, "ZBL": 1040.0}}, "Ga on Cr": {"energy_in_the_laboratory_eV": 2341, "eV_Å²": {"r²SCAN": 1260.0, "ZBL": 1400.0}}}}, {"energy_eV": 3000, "area_Å²": {"r²SCAN": 0.571, "LDA": 0.57, "PBE0": 0.571, "ωB97M-V": 0.571, "Hartree–Fock": 0.572, "MP2": 0.572, "CCSD(T)": 0.571, "ZBL": 0.591, "Kr–C": 0.603, "Molière": 0.677}, "formulas'_errors_in_%_of_r²SCAN's_area": {"ZBL": 3.4, "Kr–C": 5.6, "Molière": 18.5}, "nuclear_stopping": {"Cr on Ga": {"energy_in_the_laboratory_eV": 5237, "eV_Å²": {"r²SCAN": 1460.0, "ZBL": 1510.0}}, "Ga on Cr": {"energy_in_the_laboratory_eV": 7023, "eV_Å²": {"r²SCAN": 1960.0, "ZBL": 2030.0}}}}]}, "electronic_states": {"about": "In r²SCAN. The screening is the energy as a share of the bare nuclei's repulsion. The spin is the excess of electrons with one spin over those with the other, or 2S. Where S² is well over S(S + 1), the determinant mixes several spin states, and its spin needn't be the true ground state's. Other methods' spins are given where their lowest configuration's differs. A dipole is positive if the second atom's end is. The next configuration's energy is over the lowest's, and is given only where one that was run lies within 1 eV. It has to differ in its numbers of σ, π, δ or φ electrons, or of doubly filled orbitals.", "values": [{"distance_Å": 0.25, "screening": 0.187, "electrons": "23 σ, 24 π, 8 δ", "spin": 1, "S²": 0.75, "highest_filled_level_eV": -6.13, "dipole_D": -1.67, "starts_tried": 6}, {"distance_Å": 0.3, "screening": 0.145, "electrons": "23 σ, 24 π, 8 δ", "spin": 1, "S²": 0.76, "highest_filled_level_eV": -5.21, "dipole_D": -0.71, "starts_tried": 7}, {"distance_Å": 0.35, "screening": 0.116, "electrons": "23 σ, 24 π, 8 δ", "spin": 1, "S²": 0.76, "highest_filled_level_eV": -5.42, "dipole_D": -2.22, "starts_tried": 8}, {"distance_Å": 0.4, "screening": 0.0935, "electrons": "24 σ, 24 π, 7 δ", "spin": 1, "S²": 0.75, "highest_filled_level_eV": -5.31, "dipole_D": -3.17, "starts_tried": 16}, {"distance_Å": 0.45, "screening": 0.0726, "electrons": "24 σ, 24 π, 7 δ", "spin": 1, "S²": 0.75, "highest_filled_level_eV": -5.24, "dipole_D": -3.52, "starts_tried": 15}, {"distance_Å": 0.5, "screening": 0.0569, "electrons": "24 σ, 23 π, 8 δ", "spin": 1, "S²": 0.78, "highest_filled_level_eV": -4.19, "dipole_D": -2.94, "next_configuration_eV": 0.7, "starts_tried": 14}, {"distance_Å": 0.6, "screening": 0.0365, "electrons": "24 σ, 23 π, 8 δ", "spin": 1, "S²": 0.76, "highest_filled_level_eV": -3.91, "dipole_D": -3.85, "next_configuration_eV": 0.58, "starts_tried": 14}, {"distance_Å": 0.7, "screening": 0.0249, "electrons": "24 σ, 23 π, 8 δ", "spin": 1, "S²": 0.76, "highest_filled_level_eV": -3.86, "dipole_D": -4.51, "spin_in_other_methods": {"Hartree–Fock": 3}, "next_configuration_eV": 0.54, "starts_tried": 11}, {"distance_Å": 0.8, "screening": 0.0177, "electrons": "24 σ, 23 π, 8 δ", "spin": 1, "S²": 0.76, "highest_filled_level_eV": -3.82, "dipole_D": -5.05, "spin_in_other_methods": {"Hartree–Fock": 3}, "next_configuration_eV": 0.56, "starts_tried": 14}, {"distance_Å": 0.9, "screening": 0.0126, "electrons": "24 σ, 23 π, 8 δ", "spin": 1, "S²": 0.76, "highest_filled_level_eV": -3.84, "dipole_D": -4.95, "spin_in_other_methods": {"Hartree–Fock": 3}, "next_configuration_eV": 0.62, "starts_tried": 15}, {"distance_Å": 1.0, "screening": 0.00889, "electrons": "24 σ, 24 π, 7 δ", "spin": 1, "S²": 0.81, "highest_filled_level_eV": -4.14, "dipole_D": -5.09, "next_configuration_eV": 0.94, "starts_tried": 17}, {"distance_Å": 1.1, "screening": 0.00625, "electrons": "24 σ, 24 π, 7 δ", "spin": 1, "S²": 0.8, "highest_filled_level_eV": -3.39, "dipole_D": -4.55, "spin_in_other_methods": {"Hartree–Fock": 3}, "next_configuration_eV": 0.17, "starts_tried": 25}, {"distance_Å": 1.2, "screening": 0.00436, "electrons": "25 σ, 24 π, 6 δ", "spin": 3, "S²": 3.92, "highest_filled_level_eV": -4.11, "dipole_D": -2.51, "spin_in_other_methods": {"MP2": 1}, "next_configuration_eV": 0.77, "starts_tried": 15}, {"distance_Å": 1.3, "screening": 0.00304, "electrons": "25 σ, 24 π, 6 δ", "spin": 3, "S²": 3.99, "highest_filled_level_eV": -4.07, "dipole_D": -3.62, "spin_in_other_methods": {"MP2": 1}, "next_configuration_eV": 0.91, "starts_tried": 17}, {"distance_Å": 1.4, "screening": 0.00212, "electrons": "25 σ, 24 π, 6 δ", "spin": 3, "S²": 4.07, "highest_filled_level_eV": -3.81, "dipole_D": -3.8, "spin_in_other_methods": {"MP2": 1}, "next_configuration_eV": 0.54, "starts_tried": 17}, {"distance_Å": 1.5, "screening": 0.00148, "electrons": "25 σ, 24 π, 6 δ", "spin": 3, "S²": 4.18, "highest_filled_level_eV": -3.65, "dipole_D": -3.79, "spin_in_other_methods": {"Hartree–Fock": 5}, "next_configuration_eV": 0.19, "starts_tried": 17}, {"distance_Å": 1.6, "screening": 0.00101, "electrons": "26 σ, 23 π, 6 δ", "spin": 5, "S²": 8.98, "highest_filled_level_eV": -4.25, "dipole_D": -0.72, "spin_in_other_methods": {"LDA": 3, "ωB97M-V": 3, "CCSD(T)": 3}, "next_configuration_eV": 0.15, "starts_tried": 17}, {"distance_Å": 1.8, "screening": 0.000387, "electrons": "26 σ, 23 π, 6 δ", "spin": 5, "S²": 9.13, "highest_filled_level_eV": -3.85, "dipole_D": -1.19, "spin_in_other_methods": {"Hartree–Fock": 7}, "next_configuration_eV": 0.64, "starts_tried": 16}, {"distance_Å": 2.0, "screening": 5.68e-05, "electrons": "26 σ, 23 π, 6 δ", "spin": 5, "S²": 9.3, "highest_filled_level_eV": -3.55, "dipole_D": -1.55, "spin_in_other_methods": {"Hartree–Fock": 7}, "next_configuration_eV": 0.31, "starts_tried": 19}, {"distance_Å": 2.2, "screening": -0.000106, "electrons": "26 σ, 23 π, 6 δ", "spin": 5, "S²": 9.45, "highest_filled_level_eV": -3.36, "dipole_D": -1.81, "spin_in_other_methods": {"Hartree–Fock": 7, "MP2": 7}, "next_configuration_eV": 0.09, "starts_tried": 22}, {"distance_Å": 2.4, "screening": -0.00021, "electrons": "27 σ, 22 π, 6 δ", "spin": 5, "S²": 8.91, "highest_filled_level_eV": -3.62, "dipole_D": -1.12, "spin_in_other_methods": {"Hartree–Fock": 7}, "next_configuration_eV": 0.14, "starts_tried": 21}]}, "convergence_with_the_basis": [{"distance_Å": 0.4, "r²SCAN_eV": {"double_zeta": 2539.6, "triple_zeta": 2503.6, "quadruple_zeta": 2501.0}, "triple_over_quadruple_in_%": 0.1}, {"distance_Å": 0.8, "r²SCAN_eV": {"double_zeta": 241.1, "triple_zeta": 236.7, "quadruple_zeta": 236.2}, "triple_over_quadruple_in_%": 0.2}, {"distance_Å": 1.3, "r²SCAN_eV": {"double_zeta": 25.14, "triple_zeta": 25.08, "quadruple_zeta": 25.04}, "triple_over_quadruple_in_%": 0.2}, {"distance_Å": 1.8, "r²SCAN_eV": {"double_zeta": 2.231, "triple_zeta": 2.306, "quadruple_zeta": 2.297}, "triple_over_quadruple_in_%": 0.4}], "against_VASP": {"about": "How close VASP's PAW files can come. These are other runs than those above: r²SCAN without spin and with Fermi smearing of 0.3 eV, for the pair and its atoms, so that both codes treat spin and occupations alike. The values are free energies. VASP had its PBE-made files, a cubic box of 11 Å and the stated cutoff. Its error is against PySCF with all electrons, and includes those of its frozen cores, its overlapping spheres, its cutoff and its box, and that of PySCF's basis. The box's reached 3.5% in tests with Cs, at 3 eV. VASP's error is given as a percentage only where the all-electron repulsion is over 3 eV. A null is a run that didn't converge or finish, as VASP's may not where its spheres overlap far.", "values": [{"distance_Å": 0.9, "all_electrons_eV": 145.5, "VASP_eV": {"Cr and Ga at 400 eV": 50.96, "Cr_pv and Ga_d at 400 eV": 121.6, "Cr_sv_GW and Ga_sv_GW at 900 eV": 184.1}, "error_in_%": {"Cr and Ga at 400 eV": -65.0, "Cr_pv and Ga_d at 400 eV": -16.4, "Cr_sv_GW and Ga_sv_GW at 900 eV": 26.5}}, {"distance_Å": 1.0, "all_electrons_eV": 90.98, "VASP_eV": {"Cr and Ga at 400 eV": 34.06, "Cr_pv and Ga_d at 400 eV": 68.11, "Cr_sv_GW and Ga_sv_GW at 900 eV": 102.9}, "error_in_%": {"Cr and Ga at 400 eV": -62.6, "Cr_pv and Ga_d at 400 eV": -25.1, "Cr_sv_GW and Ga_sv_GW at 900 eV": 13.1}}, {"distance_Å": 1.1, "all_electrons_eV": 56.64, "VASP_eV": {"Cr and Ga at 400 eV": 23.0, "Cr_pv and Ga_d at 400 eV": 39.46, "Cr_sv_GW and Ga_sv_GW at 900 eV": 59.79}, "error_in_%": {"Cr and Ga at 400 eV": -59.4, "Cr_pv and Ga_d at 400 eV": -30.3, "Cr_sv_GW and Ga_sv_GW at 900 eV": 5.6}}, {"distance_Å": 1.2, "all_electrons_eV": 35.36, "VASP_eV": {"Cr and Ga at 400 eV": 15.39, "Cr_pv and Ga_d at 400 eV": 24.39, "Cr_sv_GW and Ga_sv_GW at 900 eV": 36.04}, "error_in_%": {"Cr and Ga at 400 eV": -56.5, "Cr_pv and Ga_d at 400 eV": -31.0, "Cr_sv_GW and Ga_sv_GW at 900 eV": 1.9}}, {"distance_Å": 1.3, "all_electrons_eV": 22.04, "VASP_eV": {"Cr and Ga at 400 eV": 10.08, "Cr_pv and Ga_d at 400 eV": 16.17, "Cr_sv_GW and Ga_sv_GW at 900 eV": 22.13}, "error_in_%": {"Cr and Ga at 400 eV": -54.3, "Cr_pv and Ga_d at 400 eV": -26.7, "Cr_sv_GW and Ga_sv_GW at 900 eV": 0.4}}, {"distance_Å": 1.4, "all_electrons_eV": 13.47, "VASP_eV": {"Cr and Ga at 400 eV": 6.437, "Cr_pv and Ga_d at 400 eV": 11.06, "Cr_sv_GW and Ga_sv_GW at 900 eV": 13.51}, "error_in_%": {"Cr and Ga at 400 eV": -52.2, "Cr_pv and Ga_d at 400 eV": -17.9, "Cr_sv_GW and Ga_sv_GW at 900 eV": 0.3}}, {"distance_Å": 1.5, "all_electrons_eV": 7.861, "VASP_eV": {"Cr and Ga at 400 eV": 3.912, "Cr_pv and Ga_d at 400 eV": 7.365, "Cr_sv_GW and Ga_sv_GW at 900 eV": 7.935}, "error_in_%": {"Cr and Ga at 400 eV": -50.2, "Cr_pv and Ga_d at 400 eV": -6.3, "Cr_sv_GW and Ga_sv_GW at 900 eV": 0.9}}, {"distance_Å": 1.6, "all_electrons_eV": 4.173, "VASP_eV": {"Cr and Ga at 400 eV": 2.093, "Cr_pv and Ga_d at 400 eV": 4.424, "Cr_sv_GW and Ga_sv_GW at 900 eV": 4.248}, "error_in_%": {"Cr and Ga at 400 eV": -49.8, "Cr_pv and Ga_d at 400 eV": 6.0, "Cr_sv_GW and Ga_sv_GW at 900 eV": 1.8}}, {"distance_Å": 1.8, "all_electrons_eV": 0.182, "VASP_eV": {"Cr and Ga at 400 eV": -0.309, "Cr_pv and Ga_d at 400 eV": 0.454, "Cr_sv_GW and Ga_sv_GW at 900 eV": 0.227}}, {"distance_Å": 2.0, "all_electrons_eV": -1.444, "VASP_eV": {"Cr and Ga at 400 eV": -1.572, "Cr_pv and Ga_d at 400 eV": -1.328, "Cr_sv_GW and Ga_sv_GW at 900 eV": -1.404}}, {"distance_Å": 2.2, "all_electrons_eV": -2.01, "VASP_eV": {"Cr and Ga at 400 eV": -2.049, "Cr_pv and Ga_d at 400 eV": -1.936, "Cr_sv_GW and Ga_sv_GW at 900 eV": -1.972}}]}, "notes_on_the_results": {"doubts": ["At 1.2 Å a coupled-cluster amplitude is over 0.25, so one determinant describes the pair poorly, and MP2 and CCSD(T) are less sure there."]}, "run_times": ["a free atom's levels in PySCF, in r²SCAN and then Hartree–Fock, to choose its frozen core, 2 runs (1 atoms): 3 to 7 s each on 16 vCPUs (AMD EPYC).", "all-electron runs of a free atom in PySCF: a search of its configurations in r²SCAN, and then LDA, PBE0, ωB97M-V, Hartree–Fock, MP2 and CCSD(T), 2 runs (1 atoms): 21 to 36 s each on 16 vCPUs (AMD EPYC).", "all-electron runs of the pair at each distance in PySCF: a search of its configurations in r²SCAN, and then LDA, PBE0, ωB97M-V, Hartree–Fock, MP2 and CCSD(T) (2 atoms): 4,862 s on 32 vCPUs (Intel Xeon).", "a search of the pair's configurations, in all-electron Hartree–Fock in PySCF (2 atoms): 1,256 s on 16 vCPUs (Intel Xeon).", "all-electron runs of a free atom in PySCF, from each high-spin filling of its s and d orbitals: r²SCAN, LDA, PBE0, ωB97M-V, Hartree–Fock, MP2 and CCSD(T) (1 atoms): 90 s on 16 vCPUs (AMD EPYC).", "all-electron r²SCAN single points without spin in PySCF, of the pair and its atoms (2 atoms): 103 s on 16 vCPUs (AMD EPYC)."]}